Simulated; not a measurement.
{"formula": "Pt3IrS8", "space_group": "R-3m", "property": "plasma frequency and Fermi velocity", "method": {"name": "r²SCAN+rVV10", "program": "The DFT code and BoltzTraP2 26.3.1", "known_error": "In our tests on 28 metals, its plasma frequencies missed the measured ones by 13% in the median and were mostly too high, most of all in the magnets Fe and FeSn, at 1.7 and 2.6 times the measured."}, "notes": ["BoltzTraP2 interpolated the bands from 264 irreducible k-points. The sums over the Fermi surface are at 300 K, without spin–orbit coupling. The plasma frequency is Drude's, unscreened. All electrons are taken to have one mean free path λ, which isn't calculated. Correlations that make electrons heavier are left out."], "values": {"plasma_frequency_eV": 1.85, "rms_fermi_velocity_1e5_m_per_s": 2.39, "resistivity_times_mean_free_path_1e-16_ohm_m2": 37.5, "lowest_plasma_frequency_eV": 1.46, "highest_plasma_frequency_eV": 2.02, "resistivity_times_mean_free_path_along_best_axis_1e-16_ohm_m2": 32.5, "resistivity_times_mean_free_path_along_worst_axis_1e-16_ohm_m2": 54.1}, "structure": {"cell": {"a": 7.054, "c": 16.058}, "sites": [["Pt", "9d", 0.5, 0, 0.5], ["Ir", "3b", 0, 0, 0.5], ["S", "6c", 0, 0, 0.2433], ["S", "18h", 0.1652, 0.8348, 0.577]], "relaxed_in": "r²SCAN+rVV10", "starting_structure": "a calculated one from the Alexandria database"}, "ground_state": {"method": "r²SCAN+rVV10", "program": "dft", "energy_above_hull_meV_per_atom": 63, "magnetic_order": "none"}, "notes_on_the_results": {"notes": ["The plasma frequency is 2.02 eV in the ab plane and 1.46 along c, with a root mean square of 1.85. On their own k-mesh, these sums have 0.44 states per eV and atom at the Fermi level.", "The resistivity times λ is 32.5 × 10⁻¹⁶ Ω m² in the ab plane and 54.1 along c, with a harmonic mean of 37.5.", "The remaining notes are on the crystal's structure and ground state.", "The ground state's Fermi level lies about 0.3 eV below a gap of about 0.7 eV, with 1 hole between them for every 12 atoms."]}, "run_times": {"this_property": ["r²SCAN+rVV10 single point with band energies, 5 runs (12 atoms, 6×6×6 k-mesh): from 8 s (bands at 44 k-points) to 19 s (bands at 320 k-points) on 16 vCPUs (AMD EPYC), summing to 66 s.", "BoltzTraP2, band interpolation and Boltzmann transport, 3 runs (12 atoms, 3 bands): from 3 s (44 irreducible k-points) to 3 s (264 irreducible k-points) on 4 vCPUs (AMD EPYC), summing to 9 s.", "Together these used 18 vCPU-minutes."]}}